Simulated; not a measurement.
{"material": "amorphous SiO₂/largely crystalline HfO₂ with an oxide layer of 75% Ge and 25% Ta", "family": "dipole layers between amorphous silica and largely crystalline hafnia", "design": {"dopant": "Ta", "codopant": "Ge", "share": 75}, "added_cations_1e14_per_cm2": {"Ge": 5.44, "Ta": 1.81}, "method": "Learned potentials made this structure. NEP89 quenched the two films, and PET-MAD relaxed them, and then, with every mass set to 25 u, melted the middle of the stack at 5000 K, held it at 3200 K for 4.5 ps, cooled it to 1400 K in 9 ps and then to 100 K, and relaxed it. r²SCAN at 500 eV (PAW, Γ point, dipole correction) then relaxed it for up to 12 steps, towards 0.12 eV/Å. Atoms tagged 0 stayed where the potentials put them, and those tagged 2 moved as one body. The undoped stacks' and crystalline oxides' values were calculated beforehand in the DFT code, with the same PAW files. A threshold shift is the vacuum step of a blank, which is the same stack with a layer of HfO₂, less this stack's.", "check_against_measurements": "This method missed its check: for six elements, differences between mean shifts were 0.32 V off, where 0.25 was allowed and predicting no change gives 0.44. That supports a large change's direction, and not its size. The other quantities are unchecked. No measured shift was compared for Ge.", "limits": "There is no silicon channel, gate metal or fixed charge, and the layer was put at the interface by hand. The potentials have no explicit long-range electrostatics. PET-MAD's energies favour large dipoles more than r²SCAN's do, so it probably exaggerates differences between layers. The slab's free faces can set its gap. The melt's height is fixed by an assumed volume for each oxide, which the added thickness mostly repeats.", "note": "This is one small glass. Its step scatters from glass to glass by 0.6 to 1.2 V, depending on the layer, so only the mean of many is a prediction. A state's shares are as the DFT code divides it among the atoms, and another division would give other shares.", "zero_of_the_shifts": "The blank only adds HfO₂ to HfO₂, which should shift nothing, yet its vacuum step lies 0.26 ± 0.05 V from that of the stack with no layer, for an unknown cause. So the zero of these shifts is unsure by about that much, and those from the blank were mostly more negative than the measured ones. This layer's mean shift is negative from the blank and positive from the stack with no layer, so the calculation doesn't show which way it moves a threshold.", "threshold_shift_of_all_cells_V": {"mean": -0.209, "standard_error": 0.072, "cells": 126, "mean_from_the_stack_with_no_layer": 0.06}, "r2SCAN": {"vacuum_step_hafnia_less_silica_eV": -1.27, "slab_gap_eV": 3.797, "highest_filled_state_shares": {"Si": 0.01, "O": 0.95, "Hf": 0.03, "Ge": 0.01, "Ta": 0.0}, "lowest_empty_state_shares": {"Si": 0.01, "O": 0.41, "Hf": 0.03, "Ge": 0.09, "Ta": 0.45}, "threshold_shift_V": -0.27, "largest_force_left_eV_per_angstrom": 0.109, "dopants": {"Ge": {"effective_coordination_number": 3.97, "oxygen_bond_angstrom": 1.756, "share_of_its_oxygens_on_Si": 0.48, "share_of_its_oxygens_on_Hf": 0.48}, "Ta": {"effective_coordination_number": 4.38, "oxygen_bond_angstrom": 1.905, "share_of_its_oxygens_on_Si": 0.33, "share_of_its_oxygens_on_Hf": 0.44}}, "Si_O_Si_bridges": 39, "oxygens_on_one_Si": 19, "O_O_bonds": 0}, "structure_from_the_learned_potentials": {"cell_angstrom": [10.5, 10.5, 30.0], "elements": "Si O Si O O O O Si Si Si O Si Si O O O O O Si O O O Si Si O O Si O O Si Si O Si O O O O O Si O O Si O O O O O Si Si O O O O Si Si O O O O O O Si Si O O O O Si O Si O O O Hf Hf O Hf Hf O Hf Hf O O O O O O O O O Hf Hf Hf O O O O O O O Hf Hf Hf Hf O O O O Hf O O O Hf O O Hf O O O O O Hf O O O O O Hf O O O O Hf O Hf Hf Hf Hf O O O O O Hf Ge O Ge O O O Ta Ge O O Ta O O Ge O O O O O O O O Ge Ge O", "tags": "1111100100001101100111010101011000010011100001010010110000011100101110112221112112112111112221111212111212121111121222121121221211121111121112211111111111111111111111111", "positions_angstrom": [[6.37, 6.98, 9.852], [0.305, 9.791, 12.591], [1.143, 3.985, 10.881], [3.385, 1.73, 17.602], [7.387, 0.61, 10.187], [4.228, 0.771, 6.269], [3.615, 0.023, 8.623], [10.379, 6.608, 10.383], [8.544, 1.323, 6.384], [1.654, 8.799, 6.889], [7.317, 7.693, 6.366], [6.32, 3.353, 6.421], [7.732, 4.962, 11.02], [4.872, 4.363, 9.523], [10.498, 6.438, 8.81], [5.843, 6.684, 15.449], [8.902, 6.058, 10.745], [3.289, 8.769, 6.72], [4.272, 9.977, 7.238], [6.89, 8.304, 10.606], [2.89, 5.75, 16.44], [8.552, 8.755, 16.513], [1.027, 1.058, 6.1], [5.955, 3.188, 9.435], [3.034, 5.487, 8.286], [7.415, 3.749, 9.966], [7.544, 6.204, 7.008], [0.287, 8.11, 10.76], [8.376, 9.32, 8.249], [6.28, 1.022, 11.291], [4.965, 6.903, 14.13], [3.107, 3.1, 7.395], [0.102, 6.146, 7.23], [7.594, 2.522, 5.836], [7.888, 10.376, 5.969], [7.418, 3.196, 14.864], [9.104, 5.886, 6.701], [1.35, 9.315, 8.43], [2.074, 2.369, 18.383], [9.76, 10.445, 10.14], [0.881, 5.577, 11.123], [2.081, 4.222, 7.93], [1.308, 1.248, 7.706], [0.946, 4.78, 6.923], [2.177, 1.953, 5.322], [0.772, 1.513, 18.016], [8.712, 1.345, 8.029], [6.637, 8.816, 12.152], [7.343, 9.203, 6.969], [6.665, 4.953, 6.428], [6.7, 1.864, 12.617], [1.139, 9.95, 5.842], [5.708, 10.142, 11.927], [3.992, 5.714, 9.576], [8.544, 0.18, 9.153], [5.803, 9.532, 7.361], [6.145, 2.661, 7.899], [0.892, 7.412, 6.58], [7.179, 6.339, 8.587], [4.526, 5.463, 13.477], [1.464, 3.66, 9.334], [9.639, 7.575, 16.286], [2.012, 0.276, 8.817], [4.918, 3.121, 5.584], [2.393, 3.642, 11.899], [10.025, 1.533, 5.74], [1.691, 0.179, 10.436], [0.423, 9.729, 10.97], [5.357, 2.025, 10.408], [3.613, 2.255, 6.095], [4.85, 7.069, 9.304], [8.07, 9.141, 12.838], [2.085, 9.653, 22.829], [9.091, 7.982, 23.96], [0.352, 5.545, 22.351], [8.984, 4.07, 18.241], [9.1, 2.636, 21.747], [8.804, 4.002, 16.086], [9.1, 4.556, 22.857], [3.539, 5.519, 18.485], [5.775, 7.834, 20.041], [7.342, 6.737, 24.087], [0.905, 7.919, 16.484], [7.274, 1.114, 21.592], [5.589, 1.59, 23.534], [5.078, 4.326, 18.697], [0.275, 4.974, 16.412], [9.664, 7.012, 18.1], [3.843, 3.648, 21.375], [6.904, 4.542, 16.97], [3.832, 0.254, 23.366], [7.333, 0.254, 23.378], [5.588, 7.99, 23.953], [4.017, 8.934, 20.604], [2.026, 2.951, 15.553], [1.856, 5.424, 13.874], [0.223, 8.745, 20.36], [3.843, 9.176, 24.67], [9.045, 10.136, 18.593], [9.092, 1.586, 23.55], [0.2, 0.303, 19.572], [0.219, 1.71, 14.662], [3.978, 0.288, 19.645], [3.852, 5.549, 22.35], [2.397, 1.923, 19.901], [2.09, 1.59, 23.532], [3.668, 7.616, 17.928], [2.08, 7.083, 22.153], [6.881, 3.442, 18.762], [3.976, 1.052, 21.544], [10.109, 3.756, 14.272], [5.658, 9.88, 19.001], [2.11, 2.672, 21.817], [5.602, 4.562, 22.847], [3.316, 9.863, 16.278], [0.33, 0.252, 23.377], [5.582, 7.082, 22.147], [3.841, 6.735, 24.09], [7.321, 6.336, 20.449], [0.337, 9.172, 24.678], [5.697, 1.919, 19.788], [8.472, 0.262, 16.59], [7.331, 9.175, 24.678], [3.39, 5.994, 11.063], [2.101, 4.56, 22.848], [0.342, 6.731, 24.096], [7.334, 3.654, 21.015], [7.356, 5.546, 22.349], [0.373, 3.562, 21.352], [1.744, 6.447, 19.09], [9.855, 10.377, 15.026], [5.59, 9.655, 22.818], [7.356, 0.409, 19.628], [10.174, 5.833, 20.413], [0.121, 5.246, 18.538], [9.033, 7.585, 20.074], [5.573, 2.649, 21.763], [2.087, 7.985, 23.958], [7.041, 0.387, 15.226], [9.095, 1.685, 19.987], [0.459, 0.996, 21.525], [9.094, 7.079, 22.152], [9.085, 9.649, 22.832], [2.219, 8.045, 20.212], [9.595, 9.173, 13.728], [5.761, 7.801, 13.052], [6.875, 6.307, 16.781], [9.513, 2.058, 16.222], [8.531, 6.219, 16.063], [9.437, 1.582, 13.139], [3.274, 1.186, 15.683], [3.047, 5.152, 12.577], [2.152, 9.9, 19.229], [7.329, 1.622, 17.867], [2.78, 7.997, 16.336], [6.405, 5.871, 11.048], [8.006, 4.34, 12.478], [9.314, 3.257, 12.746], [3.989, 6.336, 20.336], [3.611, 7.685, 14.651], [1.992, 0.736, 14.456], [10.275, 3.24, 11.267], [4.781, 1.771, 14.793], [6.347, 7.146, 18.182], [9.876, 7.68, 14.566], [7.502, 8.928, 20.426], [1.77, 4.727, 15.485], [6.548, 1.803, 14.363], [1.969, 4.0, 18.396]]}, "structure_after_r2SCAN": {"cell_angstrom": [10.5, 10.5, 30.0], "elements": "Si O Si O O O O Si Si Si O Si Si O O O O O Si O O O Si Si O O Si O O Si Si O Si O O O O O Si O O Si O O O O O Si Si O O O O Si Si O O O O O O Si Si O O O O Si O Si O O O Hf Hf O Hf Hf O Hf Hf O O O O O O O O O Hf Hf Hf O O O O O O O Hf Hf Hf Hf O O O O Hf O O O Hf O O Hf O O O O O Hf O O O O O Hf O O O O Hf O Hf Hf Hf Hf O O O O O Hf Ge O Ge O O O Ta Ge O O Ta O O Ge O O O O O O O O Ge Ge O", "tags": "1111100100001101100111010101011000010011100001010010110000011100101110112221112112112111112221111212111212121111121222121121221211121111121112211111111111111111111111111", "positions_angstrom": [[6.373, 6.995, 9.838], [0.385, 9.81, 12.555], [1.134, 3.991, 10.867], [3.608, 1.751, 17.411], [7.339, 0.587, 10.12], [4.228, 0.771, 6.269], [3.615, 0.023, 8.623], [10.373, 6.617, 10.38], [8.544, 1.323, 6.384], [1.654, 8.799, 6.889], [7.317, 7.693, 6.366], [6.32, 3.353, 6.421], [7.729, 4.98, 11.004], [4.872, 4.38, 9.517], [10.498, 6.438, 8.81], [5.961, 6.556, 15.326], [8.892, 6.081, 10.729], [3.289, 8.769, 6.72], [4.272, 9.977, 7.238], [6.919, 8.318, 10.568], [3.061, 5.758, 16.333], [8.682, 8.724, 16.402], [1.027, 1.058, 6.1], [5.944, 3.196, 9.432], [3.034, 5.487, 8.286], [7.402, 3.752, 9.968], [7.544, 6.204, 7.008], [0.268, 8.125, 10.742], [8.376, 9.32, 8.249], [6.274, 1.013, 11.246], [5.064, 6.837, 14.035], [3.107, 3.1, 7.395], [0.102, 6.146, 7.23], [7.594, 2.522, 5.836], [7.888, 10.376, 5.969], [7.599, 3.141, 14.754], [9.104, 5.886, 6.701], [1.35, 9.315, 8.43], [2.312, 2.361, 18.219], [9.751, 10.477, 10.156], [0.87, 5.581, 11.117], [2.081, 4.222, 7.93], [1.308, 1.248, 7.706], [0.946, 4.78, 6.923], [2.177, 1.953, 5.322], [1.011, 1.497, 17.874], [8.712, 1.345, 8.029], [6.7, 8.824, 12.118], [7.343, 9.203, 6.969], [6.665, 4.953, 6.428], [6.797, 1.88, 12.509], [1.139, 9.95, 5.842], [5.746, 10.141, 11.934], [4.004, 5.738, 9.551], [8.544, 0.18, 9.153], [5.803, 9.532, 7.361], [6.145, 2.661, 7.899], [0.892, 7.412, 6.58], [7.179, 6.339, 8.587], [4.583, 5.413, 13.38], [1.461, 3.66, 9.324], [9.773, 7.541, 16.177], [2.012, 0.276, 8.817], [4.918, 3.121, 5.584], [2.406, 3.651, 11.859], [10.025, 1.533, 5.74], [1.694, 0.204, 10.422], [0.438, 9.741, 10.937], [5.335, 2.026, 10.392], [3.613, 2.255, 6.095], [4.86, 7.094, 9.277], [8.149, 9.144, 12.773], [2.336, 9.678, 22.668], [9.342, 8.007, 23.798], [0.603, 5.57, 22.19], [9.167, 4.042, 18.129], [9.354, 2.658, 21.588], [8.988, 3.952, 15.989], [9.351, 4.581, 22.696], [3.736, 5.52, 18.347], [6.006, 7.85, 19.903], [7.592, 6.762, 23.926], [1.027, 7.903, 16.348], [7.515, 1.138, 21.439], [5.84, 1.614, 23.372], [5.272, 4.331, 18.587], [0.432, 4.96, 16.305], [9.856, 6.977, 17.957], [4.093, 3.674, 21.226], [7.086, 4.49, 16.845], [4.083, 0.279, 23.205], [7.584, 0.278, 23.217], [5.839, 8.015, 23.792], [4.26, 8.964, 20.476], [2.186, 2.97, 15.418], [1.92, 5.482, 13.812], [0.485, 8.735, 20.191], [4.094, 9.201, 24.508], [9.285, 10.128, 18.451], [9.342, 1.611, 23.388], [0.443, 0.293, 19.424], [0.347, 1.679, 14.481], [4.22, 0.299, 19.505], [4.102, 5.573, 22.188], [2.672, 1.945, 19.736], [2.341, 1.615, 23.37], [3.708, 7.682, 17.865], [2.331, 7.108, 21.992], [7.071, 3.44, 18.64], [4.214, 1.083, 21.396], [10.225, 3.728, 14.154], [5.902, 9.883, 18.862], [2.364, 2.687, 21.658], [5.853, 4.587, 22.685], [3.366, 9.886, 16.114], [0.581, 0.277, 23.215], [5.833, 7.107, 21.986], [4.092, 6.76, 23.929], [7.553, 6.361, 20.28], [0.588, 9.197, 24.517], [5.928, 1.924, 19.652], [8.643, 0.245, 16.471], [7.582, 9.2, 24.517], [3.38, 6.039, 11.02], [2.352, 4.585, 22.687], [0.593, 6.756, 23.935], [7.578, 3.674, 20.868], [7.607, 5.571, 22.188], [0.629, 3.581, 21.173], [1.939, 6.357, 19.039], [10.024, 10.342, 14.934], [5.841, 9.68, 22.656], [7.6, 0.41, 19.495], [10.325, 5.809, 20.268], [0.32, 5.197, 18.431], [9.278, 7.601, 19.924], [5.816, 2.672, 21.624], [2.338, 8.01, 23.797], [7.209, 0.341, 15.101], [9.342, 1.677, 19.844], [0.725, 1.017, 21.362], [9.345, 7.104, 21.99], [9.336, 9.674, 22.671], [2.491, 8.046, 20.014], [9.68, 9.14, 13.655], [5.863, 7.766, 12.993], [7.02, 6.254, 16.649], [9.718, 2.021, 16.1], [8.677, 6.185, 15.954], [9.438, 1.551, 13.07], [3.421, 1.217, 15.5], [3.074, 5.165, 12.508], [2.399, 9.923, 19.079], [7.544, 1.612, 17.733], [2.892, 8.024, 16.216], [6.4, 5.886, 11.032], [8.03, 4.37, 12.459], [9.299, 3.237, 12.705], [4.23, 6.374, 20.178], [3.748, 7.669, 14.558], [2.155, 0.796, 14.24], [10.273, 3.231, 11.232], [4.953, 1.753, 14.639], [6.416, 7.105, 18.017], [9.982, 7.638, 14.447], [7.748, 8.937, 20.274], [1.93, 4.736, 15.397], [6.716, 1.759, 14.253], [2.184, 3.985, 18.226]]}, "run_times": ["melt and quench of 2 cells with the learned potential PET-MAD, 64 runs (169 atoms): 2,138 to 6,758 s each on 4 vCPUs (AMD EPYC, Intel Xeon).", "r²SCAN relaxation, 127 runs (169 atoms): 109 to 902 s each on 16 vCPUs (AMD EPYC, Intel Xeon).", "HSE06 single point, 4 runs (169 atoms): 449 to 876 s each on 16 vCPUs (AMD EPYC, Intel Xeon)."]}